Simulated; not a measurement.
{"formula": "NaCuThS3", "space_group": "Cmcm", "property": "band gap under pressure", "method": {"name": "r²SCAN, from cells of slightly less and more volume with the shape and atoms relaxed, at 0 K", "program": "dft", "known_error": "In our tests of r²SCAN on nine mostly stiff crystals without moments, the gap's dE/d ln V was on average 1.0 eV from the measured one and its dE/dP 7 meV per GPa, though a soft crystal's error per GPa can be many times that."}, "notes": ["The slopes leave out spin–orbit coupling, which can change them.", "The remaining notes are on the crystal's structure and ground state.", "r²SCAN puts Cu's and Ag's filled d levels too high, so such a compound's gap is typically 0.6 to 1.1 eV too narrow, and can close."], "caution": "Some of these results are doubtful; see the notes after them.", "structure": {"cell": {"a": 4.023, "b": 12.771, "c": 10.606}, "sites": [["Na", "4c", 0, 0.2502, 0.25], ["Cu", "4c", 0, 0.5267, 0.25], ["Th", "4a", 0, 0, 0], ["S", "4c", 0, 0.9227, 0.25], ["S", "8f", 0, 0.3646, 0.5771]], "relaxed_in": "r²SCAN", "starting_structure": "a calculated one from the Alexandria database"}, "values": {"gap_slope_with_pressure_meV_per_GPa": null, "gap_slope_with_log_volume_eV": null, "least_direct_gap_slope_with_log_volume_eV": 0.56, "hydrostatic_bulk_modulus_GPa": 34.0}, "ground_state": {"method": "r²SCAN", "program": "dft", "energy_above_hull_meV_per_atom": 4, "band_gap_eV": 2.19, "band_gap_with_spin_orbit_eV": 2.16, "magnetic_order": "none"}, "notes_on_the_results": {"notes": ["With 2% less and more volume (steps of 0.02 in ln V), and the shape and atoms relaxed, the pressure changes by +0.72 and −0.64 GPa, which is a bulk modulus of 34.0 GPa. Each 1% of volume changes a by 0.17%, b by 0.71% and c by 0.12%.", "The r²SCAN gap changes by −48 meV when squeezed and by +22 meV when stretched. Those make no single slope. The squeezed side alone gives a dE/d ln V of 2.40 eV and the stretched side 1.08, and neither counts as a result.", "The least direct gap changes by −11 meV when squeezed and by +11 meV when stretched, so its dE/d ln V is 0.56 eV and its dE/dP is −16.6 meV per GPa.", "A slope of under 1 eV in the volume is within the method's error, so even its sign is unsure."]}, "run_times": {"this_property": ["r²SCAN relaxation in a fixed cell, 6 runs (12 atoms, 162 k-points): from 10 s (2 steps) to 31 s (4 steps) on 16 vCPUs (Intel Xeon), summing to 1.8 min.", "r²SCAN single point with band energies, 3 runs (12 atoms, 48 k-points, bands at 32 k-points): 15 to 31 s each on 4 vCPUs (Intel Xeon), summing to 70 s.", "Together these used 34 vCPU-minutes."]}}